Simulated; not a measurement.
{"formula": "C14H17N3O2", "space_group": "P-1", "property": "Bader charges", "method": {"name": "r²SCAN+rVV10, with Bader's analysis of the density", "program": "our DFT code", "known_error": "In our tests on over 100 crystals, our DFT code's and VASP's mean charges of an element differed by 0.01 e in the median, and by about 0.3 e at most, in perchlorates, where our DFT code's match a calculation with all the electrons."}, "notes": ["Sites are numbered by element in the order of the structure's list, and are given only where an element's atoms differ by 0.05 e or more.", "A Bader charge is not an oxidation state: in a salt it's usually smaller, and in an alloy it also counts how the atoms share the space.", "Our own script averages the atoms' charges, and gives any maximum of the density on a bond between two like atoms of a non-metal or metalloid to those atoms.", "The remaining notes are on the crystal's structure and ground state.", "In a crystal of molecules, the gap in r²SCAN+rVV10 was typically 35 to 45% narrower than by G₀W₀ in our tests."], "values": {"mean_charges_e": {"C": 0.25, "H": 0.16, "O": -1.17, "N": -1.28}, "charges_of_unlike_sites_e": {"C1": 0.01, "C2": 0.66, "C3": 0.65, "C4": 1.66, "C5": -0.02, "C6": -0.13, "C7": -0.16, "C8": -0.21, "C9": -0.02, "C10": 0.65, "C11": -0.02, "C12": -0.03, "C13": -0.21, "C14": 0.66, "H1": 0.09, "H2": 0.02, "H3": 0.02, "H4": 0.5, "H5": 0.03, "H6": 0.03, "H7": 0.06, "H8": 0.02, "H9": 0.05, "H10": 0.02, "H11": 0.48, "H12": 0.02, "H13": 0.04, "H14": 0.02, "H15": 0.05, "H16": 0.62, "H17": 0.63, "N1": -1.26, "N2": -1.28, "N3": -1.32}, "mean_basin_volumes_Å3": {"C": 9.8, "H": 5.9, "O": 15.5, "N": 16.2}}, "structure": {"cell": {"a": 7.697, "b": 9.656, "c": 9.657, "alpha": 79.53, "beta": 86.8, "gamma": 73.97}, "sites": [["C", "2i", -0.0043, 0.154, 0.0735], ["C", "2i", 0.0757, 0.0599, 0.1937], ["C", "2i", 0.1624, 0.7387, 0.9061], ["C", "2i", 0.1623, 0.8374, 0.6712], ["C", "2i", 0.1712, 0.5576, 0.3811], ["C", "2i", 0.2333, 0.6312, 0.0249], ["C", "2i", 0.2497, 0.9607, 0.1895], ["C", "2i", 0.2672, 0.5531, 0.1385], ["C", "2i", 0.2744, 0.3174, 0.2934], ["C", "2i", 0.3006, 0.4704, 0.2823], ["C", "2i", 0.297, 0.1079, 0.748], ["C", "2i", 0.3372, 0.2927, 0.8895], ["C", "2i", 0.4025, 0.882, 0.2011], ["C", "2i", 0.4116, 0.2086, 0.7699], ["H", "2i", 0.057, 0.15, 0.9708], ["H", "2i", 0.0315, 0.5662, 0.3568], ["H", "2i", 0.139, 0.3247, 0.259], ["H", "2i", 0.1755, 0.9163, 0.4643], ["H", "2i", 0.1885, 0.6675, 0.3698], ["H", "2i", 0.1583, 0.1736, 0.7252], ["H", "2i", 0.2011, 0.5009, 0.489], ["H", "2i", 0.1982, 0.3576, 0.8658], ["H", "2i", 0.2916, 0.2631, 0.4032], ["H", "2i", 0.2988, 0.0249, 0.8417], ["H", "2i", 0.3615, 0.7688, 0.5279], ["H", "2i", 0.3383, 0.2171, 0.9885], ["H", "2i", 0.3493, 0.0535, 0.6588], ["H", "2i", 0.373, 0.253, 0.2279], ["H", "2i", 0.4182, 0.3657, 0.9027], ["H", "2i", 0.4287, 0.6046, 0.7298], ["H", "2i", 0.4561, 0.3868, 0.6542], ["O", "2i", 0.4094, 0.3055, 0.6391], ["O", "2i", 0.4796, 0.4605, 0.3242], ["N", "2i", 0.0017, 0.9372, 0.679], ["N", "2i", 0.2429, 0.7333, 0.7796], ["N", "2i", 0.245, 0.8434, 0.5457]], "relaxed_in": "r²SCAN+rVV10", "starting_structure": "a measured one from the Crystallography Open Database"}, "ground_state": {"method": "r²SCAN+rVV10", "program": "our DFT code", "energy_above_hull_meV_per_atom": 254, "magnetic_order": "none"}, "notes_on_the_results": {"notes": ["The basins leave out 6% of the cell, where the density is under 0.001 electrons per bohr³.", "The remaining notes are on the crystal's structure and ground state.", "Its volume ends 6% smaller than in the measured structure from which it began. The calculation leaves out thermal and zero-point expansion."]}, "run_times": {"this_property": ["Our DFT code, r²SCAN+rVV10 single point with Bader charges (72 atoms, 60 k-points): 62 s on 16 vCPUs (AMD EPYC)."]}}